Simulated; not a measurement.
{"material": "amorphous Nb₇₈La₈Ta₈Si₆ oxide", "nominal_atomic_percent": {"La": 2.36, "Nb": 23.01, "O": 70.5, "Si": 1.77, "Ta": 2.36}, "how_its_cells_were_made": "The learned potential PET-MAD-S 1.6 cooled 6 melts of about 101 atoms (starting temperature 3300 to 3700 K) at 73 to 81 K/ps, with its pressure corrected to DFT's, to 45% of their starting temperature, and then to 300 K in a few ps. VASP, in r²SCAN+rVV10 without spin, then relaxed each glass's atoms and volume at 0 K. Springs kept the hot anions from pairing. So fast a quench leaves more disorder than a real glass has, and the composition may really crystallise or unmix.", "cells": 6, "density": {"method": "The volume that VASP's r²SCAN+rVV10 gave after the learned potential's quench.", "known_error": "It was 4% from the measured density (root mean square) in 45 oxide glasses and dense films.", "g_per_cm3": 4.56}, "thermal_conductivity": {"method": "Calculated by the harmonic theory of Allen and Feldman, in r²SCAN+rVV10 without spin, by our plane-wave PAW DFT code. That relaxed each cell's atoms again at its volume, to 0.003 eV/Å, and found its force constants by perturbation theory, at 500 eV and Γ. They were interpolated to 4×4×4 wavevectors, with the long-ranged forces of the Born charges. A mode's diffusivity sums its couplings to the others by the heat flux, and we gave that sum's delta function a Gaussian's standard deviation of 1.1 meV, which is four spacings of the lower half of the modes. The modes have Bose–Einstein statistics, and the structure is frozen at every temperature. Anharmonicity, the long free paths of sound waves, any electrons' heat and a film's interfaces are left out.", "known_error": "It usually reads low, and it failed its check on films. For about 55 bulk oxide glasses at room temperature, it gave a median 0.8 of the measured value, and 0.65 to 1.1 for eight in ten. About a quarter of those were measured as diffusivities, which we multiplied by our own heat capacities. For 19 oxide and nitride films the median was 0.8 too, but that range was 0.5 to 1.6, and it predicted the changes between one laboratory's films no better than assuming none. In–Zn and In–Ga–Zn oxides read 0.45 to 0.75, and no oxide of Hf or Zr could be checked. Other temperatures are nearly unchecked, and the cold values can be much lower still, as Si₃N₄'s was at 100 K.", "numerical_tests": "In tests on three to fourteen oxide cells each, other k-points, a higher cutoff or HSE06 moved the value at 300 K by under 2%. Twice the atoms moved Al₂O₃'s by 2%, and SiO₂'s by −1 ± 8%. VASP's force constants, with our own sum, agreed within 3% in two cells.", "cautions": ["Some of these results are doubtful; see the notes after them."], "at_300_k_w_per_m_k": 0.706, "its_standard_error_over_the_cells": 0.02, "by_cell_at_300_k_w_per_m_k": {"1": 0.75, "2": 0.689, "3": 0.765, "4": 0.64, "5": 0.704, "6": 0.688}, "thermal_diffusivity_at_300_k_mm2_per_s": 0.343, "by_temperature_w_per_m_k": {"100 K": 0.374, "150 K": 0.503, "200 K": 0.593, "250 K": 0.658, "300 K": 0.706, "400 K": 0.769, "500 K": 0.805, "600 K": 0.828}, "notes_on_the_results": {"cautions": ["In cell 4, some interpolated modes away from Γ are imaginary, and are left out."]}}, "minimum_thermal_conductivity": {"method": "Cahill and Pohl's formula, for comparison, with the speeds of sound from Voigt's averages of VASP's r²SCAN+rVV10 elastic constants. For those a learned potential proposed how the ions follow a strain.", "known_error": "For about 75 oxides and nitrides, the value at 300 K was a median 1.0 times the measured one, and 0.7 to 1.6 for eight in ten. Such cells' Young's moduli average about a fifth under the measured ones, so the speeds are probably a tenth low.", "longitudinal_and_transverse_speeds_km_per_s": [4.31, 2.38], "at_300_k_w_per_m_k": 0.78, "at_high_temperature_w_per_m_k": 0.84}, "thermodynamics": {"method": "Our harmonic sums over the same r²SCAN+rVV10 modes of our DFT code, at constant volume.", "known_error": "They weren't checked against measurements. They leave out anharmonicity, expansion, the glass transition and the configurational entropy.", "heat_capacity_j_per_g_k": {"100 K": 0.192, "150 K": 0.285, "200 K": 0.357, "250 K": 0.411, "300 K": 0.452, "400 K": 0.506, "500 K": 0.539, "600 K": 0.559}, "vibrational_entropy_at_300_k_j_per_k_and_mole_of_atoms": 19.8, "zero_point_energy_mev_per_atom": 72.4}, "vibrations": {"method": "Our sums over the same harmonic r²SCAN+rVV10 modes and Allen–Feldman diffusivities of our DFT code, with the cells pooled. A participation ratio is 1 where all atoms share a mode's energy equally.", "known_error": "They weren't checked against measurements. In four cells of various glasses, VASP's wavenumbers agreed within about 5 cm⁻¹ (root mean square). So small a cell describes the lowest band poorly, and overstates a localised mode's participation ratio.", "columns": ["per cent of the modes", "their mean diffusivity in mm²/s", "per cent of the conductivity at 300 K", "their mean participation ratio at Γ", "per cent of the infrared intensity at Γ, by the Born charges of every cell"], "by_wavenumber_per_cm": {"0 to 100": [9.8, 0.588, 22.7, 0.29, 0.9], "100 to 200": [17.4, 0.395, 26.1, 0.41, 6.1], "200 to 300": [17.8, 0.337, 21.1, 0.43, 13.1], "300 to 400": [14.2, 0.269, 12.1, 0.38, 12.6], "400 to 500": [11.2, 0.21, 6.4, 0.27, 12.8], "500 to 600": [7.8, 0.212, 3.8, 0.21, 17.5], "600 to 700": [8.3, 0.227, 3.5, 0.22, 18.7], "700 to 800": [3.8, 0.311, 1.7, 0.21, 9.0], "800 to 900": [4.9, 0.31, 1.8, 0.2, 5.2], "900 to 1000": [3.8, 0.174, 0.6, 0.12, 2.9], "1000 to 1100": [1.1, 0.072, 0.1, 0.05, 1.3]}}, "dielectric_response": {"method": "Perturbation theory in r²SCAN+rVV10 by our DFT code, on a shifted 2×2×2 mesh, with the ions' part from the harmonic modes at Γ. One soft mode can dominate that part in a cell, so these are medians over every cell.", "known_error": "These weren't themselves checked against measurements. In 356 oxide cells both constants were a median 2% above those of a method in VASP, whose static constant erred by about 25% against measured oxides. That one was 1.6 to 1.8 times too high for five of nine films with much La or Zr, and only 0.4 to 0.6 of the four highest measured constants, those of Nb₂O₅, SrTa₂O₆, LaLuO₃ and a bismuth borate.", "electronic_dielectric_constant": 4.29, "static_dielectric_constant": 21.7, "mean_born_charges_e": {"La": 4.7, "Nb": 6.03, "O": -2.45, "Si": 4.15, "Ta": 6.22}}, "run_times": ["r²SCAN+rVV10 relaxation, perturbation theory with a field and Allen–Feldman sums in our DFT code, 6 runs (99 to 102 atoms): 547 to 764 s each on 16 vCPUs (AMD EPYC)."]}